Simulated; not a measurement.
{"formula": "Mg4RhIrIn2", "space_group": "P-6m2", "property": "orbital make-up of the electronic states", "method": {"name": "r²SCAN, with Löwdin's projections of the states", "program": "our DFT code", "known_error": "In our tests on 61 crystals, our DFT code and VASP agreed within 0.05 eV on a centre and 1 point on a share nine times in ten, but another choice of orbitals often changes a share by 10 to 60% of itself, and typically moves a centre by 0.1 eV, or by 0.3 for an early metal's d and 0.7 for a metal's p."}, "notes": ["Our DFT code projects the states on free atoms' orbitals, made orthogonal by Löwdin's method, and our own script averages over energy, so counts and shares are approximate.", "A shell's centre is the mean energy of the middle 80% of its filled states, over all its element's atoms, and its marks are the means around their 10% and 90% points. Its count includes its share of the bonds, so a formally empty shell has one too.", "Energies are from the Fermi level, and states are counted down to −12 eV, or −17 for In 5s and In 5p. A shell may have gaps between its marks, so its centre is a mean and needn't be a level. Weight in a distant band can pull a mark far out, and the centre too.", "Densities of states are of both spins, and are converged to about 5%, except beside narrow peaks and in dips. Those at the Fermi level are averaged over about 0.1 eV, so beside a steep edge they take in its tail.", "The rest of the states lies in shells that aren't named, such as most elements' outer s, or in no orbital, as between the atoms. Most metals' empty p shells aren't projected on, so their neighbours' counts and shares take in part of that weight.", "These states are calculated without spin–orbit coupling, which would split In 5p and Ir 5d."], "structure": {"cell": {"a": 4.625, "c": 8.297}, "sites": [["Mg", "2g", 0, 0, 0.329], ["Mg", "2h", "1/3", "2/3", 0.1736], ["Rh", "1a", 0, 0, 0], ["Ir", "1d", "1/3", "2/3", 0.5], ["In", "1e", "2/3", "1/3", 0], ["In", "1f", "2/3", "1/3", 0.5]], "relaxed_in": "r²SCAN", "starting_structure": "a calculated one from the Open Quantum Materials Database"}, "values": {"filled_shells": {"Rh 4d": {"electrons_per_atom": 8.8, "centre_eV": -2.21, "lower_mark_eV": -3.5, "upper_mark_eV": -1.2}, "Ir 5d": {"electrons_per_atom": 8.5, "centre_eV": -2.38, "lower_mark_eV": -3.8, "upper_mark_eV": -1.2}, "In 5s": {"electrons_per_atom": 1.4, "centre_eV": -5.98, "lower_mark_eV": -7.9, "upper_mark_eV": -2.2}, "In 5p": {"electrons_per_atom": 2.7, "centre_eV": -2.97, "lower_mark_eV": -5.5, "upper_mark_eV": -0.4}}, "states_at_the_fermi_level_per_eV_per_atom": 0.51, "mean_states_per_eV_per_atom_in_ranges_from_the_fermi_level": {"−1.5 to 0 eV": 0.43, "−0.3 to 0 eV": 0.44, "0 to 0.3 eV": 0.57, "0 to 1.5 eV": 0.31}, "shares_at_the_fermi_level_percent": {"In 5p": 39, "Ir 5d": 14, "Rh 4d": 13, "In 5s": 4, "the rest": 29}, "states_at_the_fermi_level_per_eV_per_atom_of_its_element": {"Rh 4d": 0.55, "Ir 5d": 0.58, "In 5s": 0.077, "In 5p": 0.8}}, "ground_state": {"method": "r²SCAN", "program": "our DFT code", "energy_above_hull_meV_per_atom": 13, "magnetic_order": "none"}, "notes_on_the_results": {"notes": ["Within 1.5 eV of the Fermi level the density of states, per eV and atom and averaged over about 0.1 eV, is highest (0.59) at +0.15 eV. It stays above half of that from −1.38 to +0.58 eV. Within 1.5 eV of the Fermi level it is lowest (0.17) at +1.30 eV."]}, "run_times": {"this_property": ["Our DFT code, r²SCAN single point with density of states (8 atoms, 405 k-points, 2,048-point k-mesh for the density of states): 59 s on 4 vCPUs (AMD EPYC)."]}}